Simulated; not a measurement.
{"formula": "Ho2CF2", "space_group": "P-3m1", "property": "orbital make-up of the electronic states", "method": {"name": "r²SCAN, with Löwdin's projections of the states", "program": "our DFT code", "known_error": "In our tests on 61 crystals, our DFT code and VASP agreed within 0.05 eV on a centre and 1 point on a share nine times in ten, but another choice of orbitals often changes a share by 10 to 60% of itself, and typically moves a centre by 0.1 eV, or by 0.3 for an early metal's d and 0.7 for a metal's p."}, "notes": ["Our DFT code projects the states on free atoms' orbitals, made orthogonal by Löwdin's method, and our own script averages over energy, so counts and shares are approximate.", "A shell's centre is the mean energy of the middle 80% of its filled states, over all its element's atoms, and its marks are the means around their 10% and 90% points. Its count includes its share of the bonds, so a formally empty shell has one too.", "What a shell has below the lowest energy that is counted, as in the 2s bands of N, O and F, is left out, so its count can be short.", "Energies are from the valence-band top, and states are counted down to −12 eV. A shell may have gaps between its marks, so its centre is a mean and needn't be a level. Weight in a distant band can pull a mark far out, and the centre too.", "The shares of the highest filled and the lowest empty state are means over any states that are degenerate with them. Those within 0.3 eV can differ, since a flatter band nearby can outweigh that state.", "The rest of the states lies in shells that aren't named, such as most elements' outer s, or in no orbital, as between the atoms. Most metals' empty p shells aren't projected on, so their neighbours' counts and shares take in part of that weight.", "The d shell of Ho is wide enough to take in part of the neighbours' states, so its weight in the filled states can be too high.", "The remaining notes are on the crystal's structure and ground state.", "Ho is calculated as trivalent, with its 4f electrons held in the core, so their moment and levels are left out. Its PAW file is pslibrary's, regenerated with an added f projector that was set by agreement with VASP.", "The gap in r²SCAN is typically 20 to 30% too narrow, by our tests."], "structure": {"cell": {"a": 3.633, "c": 6.25}, "sites": [["Ho", "2d", "1/3", "2/3", 0.2144], ["C", "1a", 0, 0, 0], ["F", "2d", "1/3", "2/3", 0.6125]], "relaxed_in": "r²SCAN", "starting_structure": "a calculated one from the Materials Project"}, "values": {"filled_shells": {"Ho 5d": {"electrons_per_atom": 1.6, "centre_eV": -3.12, "lower_mark_eV": -8.3, "upper_mark_eV": -0.3}, "C 2p": {"electrons_per_atom": 3.5, "centre_eV": -0.74, "lower_mark_eV": -1.4, "upper_mark_eV": -0.2}, "F 2p": {"electrons_per_atom": 5.5, "centre_eV": -6.83, "lower_mark_eV": -7.7, "upper_mark_eV": -6.1}}, "shares_within_0.3_eV_of_the_valence_band_top_percent": {"C 2p": 60, "Ho 5d": 35, "F 2p": 3, "the rest": 2}, "shares_within_0.3_eV_of_the_conduction_band_bottom_percent": {"Ho 5d": 91, "F 2p": 6, "C 2p": 1, "the rest": 2}, "shares_of_the_highest_filled_state_percent": {"C 2p": 61, "Ho 5d": 32, "F 2p": 5, "the rest": 1}, "shares_of_the_lowest_empty_state_percent": {"Ho 5d": 93, "F 2p": 5, "the rest": 2}}, "ground_state": {"method": "r²SCAN", "program": "our DFT code", "energy_above_hull_meV_per_atom": 0, "magnetic_order_without_4f_moments": "none"}, "run_times": {"this_property": ["Our DFT code, r²SCAN single point with density of states (5 atoms, 256 k-points, 2,916-point k-mesh for the density of states): 12 s on 4 vCPUs (AMD EPYC)."]}}